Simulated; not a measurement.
{"formula": "Sr2PaVS6", "space_group": "P2_1/c", "property": "orbital make-up of the electronic states", "method": {"name": "r²SCAN, with Löwdin's projections of the states", "program": "our DFT code", "known_error": "In our tests on 61 crystals, our DFT code and VASP agreed within 0.05 eV on a centre and 1 point on a share nine times in ten, but another choice of orbitals often changes a share by 10 to 60% of itself, and typically moves a centre by 0.1 eV, or by 0.3 for an early metal's d and 0.7 for a metal's p."}, "notes": ["Our DFT code projects the states on free atoms' orbitals, made orthogonal by Löwdin's method, and our own script averages over energy, so counts and shares are approximate.", "A shell's centre is the mean energy of the middle 80% of its filled states, over all its element's atoms, and its marks are the means around their 10% and 90% points. Its count includes its share of the bonds, so a formally empty shell has one too.", "In reality the 5f states of Pa are much changed by spin–orbit coupling and by correlation, which are left out, so their figures are only a rough guide.", "The shares of the highest filled and the lowest empty state are means over any states that are degenerate with them. Those within 0.3 eV can differ, since a flatter band nearby can outweigh that state.", "The rest of the states lies in shells that aren't named, such as most elements' outer s, or in no orbital, as between the atoms. Most metals' empty p shells aren't projected on, so their neighbours' counts and shares take in part of that weight.", "The empty d shell of Sr is projected on for the shares, and not for the counts.", "The d shells of Sr and Pa are wide enough to take in part of the neighbours' states, so their weight in the filled states can be too high.", "The remaining notes are on the crystal's structure and ground state.", "Few compounds of Pa have been made, so a missing competing phase is likelier than usual.", "r²SCAN can choose the wrong magnetic order, or give one to a crystal that really has none."], "caution": "The crystal's structure or ground state is in some doubt; see the notes after the results.", "structure": {"cell": {"a": 6.775, "b": 7.142, "c": 11.822, "beta": 124.23}, "sites": [["Sr", "4e", 0.2754, 0.0732, 0.7529], ["Pa", "2a", 0, 0, 0], ["V", "2d", 0.5, 0, 0.5], ["S", "4e", 0.1704, 0.0182, 0.2607], ["S", "4e", 0.2528, 0.6907, 0.0464], ["S", "4e", 0.3572, 0.207, 0.0478]], "relaxed_in": "r²SCAN", "starting_structure": "a calculated one from the Alexandria database"}, "values": {"filled_shells": {"Pa 6d": {"electrons_per_atom": 2.9, "centre_eV": null, "lower_mark_eV": null, "upper_mark_eV": -1.9}, "Pa 5f": {"electrons_per_atom": 1.7, "centre_eV": -1.83, "lower_mark_eV": -3.8, "upper_mark_eV": -0.9}, "V 3d": {"electrons_per_atom": 3.6, "centre_eV": -1.92, "lower_mark_eV": -4.8, "upper_mark_eV": -0.2}, "S 3p": {"electrons_per_atom": 4.8, "centre_eV": -2.48, "lower_mark_eV": -4.0, "upper_mark_eV": -1.1}}, "shares_within_0.3_eV_of_the_valence_band_top_percent": {"V 3d": 66, "S 3p": 23, "Pa 5f": 6, "Sr 4d": 2, "Pa 6d": 1, "the rest": 2}, "shares_within_0.3_eV_of_the_conduction_band_bottom_percent": {"V 3d": 71, "S 3p": 14, "Pa 5f": 9, "Pa 6d": 2, "Sr 4d": 1, "the rest": 2}, "shares_of_the_highest_filled_state_percent": {"V 3d": 67, "S 3p": 28, "Sr 4d": 2, "Pa 6d": 1, "the rest": 3}, "shares_of_the_lowest_empty_state_percent": {"V 3d": 72, "Pa 5f": 11, "S 3p": 10, "Pa 6d": 3, "Sr 4d": 2, "the rest": 2}, "other_spins_edge_below_the_valence_band_top_eV": 0.87, "other_spins_edge_above_the_conduction_band_bottom_eV": 0.78, "top_and_bottom_have_opposite_spins": false}, "ground_state": {"method": "r²SCAN", "program": "our DFT code", "energy_above_hull_meV_per_atom": 3, "magnetic_order": "ferromagnetic"}, "notes_on_the_results": {"notes": ["Part of Pa 6d lies far down, among the s bands, which pull its lower mark down to −12.4 eV, and can pull its centre too, which comes out at −4.82 eV, so neither is given as a value.", "Energies are from the valence-band top, and states are counted down to −12 eV, or −17 for Pa 6d, V 3d and S 3p. A shell may have gaps between its marks, so its centre is a mean and needn't be a level. Weight in a distant band can pull a mark far out, and the centre too.", "The remaining notes are on the crystal's structure and ground state.", "Without a U, the gap in r²SCAN of a compound with moments on an open d shell can be several times too narrow."]}, "run_times": {"this_property": ["Our DFT code, r²SCAN single point with density of states, 2 runs (20 atoms, 60 k-points, 384-point k-mesh for the density of states, spin-polarised): 2.7 to 3.1 min each on 16 vCPUs (Intel Xeon).", "Of these, the runs added for the analysis of the shells (methods run: r²SCAN) used 50 vCPU-minutes.", "Of these, the runs added for the analysis of the band edges (methods run: r²SCAN) used 43 vCPU-minutes.", "A calculation may also rest on runs that weren't added for it."]}}